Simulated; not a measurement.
{"formula": "IrS2", "space_group": "Pnma", "property": "point defect", "of": {"defect": "N on S's site", "site": ["S", "4c", 0.2633, 0.25, 0.6792]}, "method": {"name": "r²SCAN supercell at one k-point, searched from several starting structures in PBEsol, corrected for its size, and set against HSE06's band edges", "program": "VASP 6.6.1, with our DFT code for the band edges and the permittivity, and pydefect 0.10.1 for the correction", "known_error": "Twenty-four acceptors' levels were 0.26 eV from measured ones on average, and mostly too deep; formation energies were 0.5 eV off for Schottky and Frenkel pairs, nearly all in halides, and a like calculation of neutral oxygen vacancies was 0.8 eV off."}, "notes": ["This method can miss carriers that trap themselves on low-spin Co in its oxides, so it may miss one on Ir here, and a shallow level may in truth be deep.", "N₂ is taken as no richer than at 1000 K and 1 bar, and all else is at 0 K.", "Only the nearest neighbours are listed, so longer bonds may be left out."], "caution": "The crystal's structure or ground state is in some doubt; see the notes after the results.", "values": {"host_band_gap_eV": 1.13, "stable_charges": [0, -1], "transition_levels": [{"charges": "0/-1", "above_valence_band_eV": 0.05, "below_conduction_band_eV": 1.08, "kind": "shallow acceptor"}], "formation_energy_with_fermi_level_at_valence_band_top_eV": {"0": 3.36, "-1": 3.41}, "formation_energy_with_fermi_level_in_mid_gap_eV": 2.85, "growth_for_these_energies": {"favours_the_defect": "most", "chemical_potentials_from_elements_at_0_K_eV": {"N": -1.03, "S": -0.6}, "in_equilibrium_with": ["N₂ gas at 1000 K and 1 bar", "solid Ir₂S₃ from the Materials Project"]}}, "structure": {"cell": {"a": 19.949, "b": 3.58, "c": 5.655}, "sites": [["Ir", "4c", 0.0773, 0.25, 0.0733], ["Ir", "4c", 0.3038, 0.25, 0.0588], ["S", "4c", 0.1237, 0.25, 0.4531], ["S", "4c", 0.2633, 0.25, 0.6792], ["S", "4c", 0.3591, 0.25, 0.4366], ["S", "4c", 0.4914, 0.25, 0.723]], "relaxed_in": "r²SCAN", "starting_structure": "a measured one from the Crystallography Open Database"}, "ground_state": {"method": "r²SCAN", "program": "our DFT code", "energy_above_hull_meV_per_atom": 0, "magnetic_order": "none"}, "notes_on_the_results": {"notes": ["Charges from +1 to −1 were calculated, in a supercell of 96 atoms whose images lie 9.1 Å apart. There, at one mean-value k-point, away from Γ, VASP relaxed ten defect structures with PBEsol, and then, with r²SCAN, the best at each charge that the defect held. A relaxation stops, often at its first step in the second functional, once it is predicted to gain under 4 meV more in the first or 8 meV in the second, and that gain is counted. One that runs out of steps may have up to 50 meV left. The size correction (after Kumagai and Oba) uses a static permittivity of 14.5 to 18.8 by axis. Of three sites it is on the one that is lowest at a charge of −1, by 0.41 and 0.78 eV in PBEsol. Its other charges were started only there, and on another site its levels may differ. Of the four sites that S has, only three were calculated.", "Aligned by the mean electrostatic potential, HSE06's valence-band top lies 0.39 eV below r²SCAN's, and its conduction-band bottom 0.10 eV above r²SCAN's, whose gap is 0.64 eV with the supercell's settings. These values leave out spin–orbit coupling, which hardly changes the ground state's gap. Unless it is said below, a deep level stays put while those edges move, so its depth changes by that edge's shift.", "The level (0/−1) is shallow: no deeper state of its hole was found by a search that began in PBEsol, and a hydrogen-like model with a calculated band mass of 1 free-electron masses binds it by roughly 0.053 eV.", "At a charge of −1, it has 1 S at 2.12 Å and 3 Ir at 2.16 to 2.24 Å, where S had 3 Ir at 2.29 to 2.34 Å and 1 S at 2.35 Å.", "The remaining notes are on the crystal's structure and ground state.", "Only estimates put some other structures of this formula higher, so one may still be lower. They rest partly on stored DFT results in our DFT code's r²SCAN, and partly on a structure that a learned potential relaxed, and DFT didn't.", "At its size, the gap in r²SCAN is typically 20 to 40% too narrow, by our tests, and can be under half the real one."]}, "run_times": {"this_property": ["Our DFT code, r²SCAN single point (24 atoms, 24 k-points): 14 s on 4 vCPUs (AMD EPYC).", "Our DFT code, HSE06 single point with band energies (24 atoms, 42 k-points, bands at 4 k-points): 3.2 min on 32 vCPUs (AMD EPYC).", "Our DFT code, r²SCAN single point with band energies (24 atoms, 80 k-points, bands at 4 k-points): 9 s on 16 vCPUs (AMD EPYC).", "Our DFT code, r²SCAN DFPT Γ-point phonons, permittivity and Born charges with their ground state (24 atoms, 96 k-points, further k-points of its own for the field's response): 4.4 min on 16 vCPUs (AMD EPYC).", "pydefect, finite-size charge corrections, 9 runs: 2 to 3 s each on 4 vCPUs, summing to 22 s.", "Its runs, timed or not, include those on the perfect crystal, and any on an element, but not those behind its hull of competing phases."]}}